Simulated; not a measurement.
{"formula": "MgFe2SnO6", "space_group": "R3", "property": "spontaneous polarisation and its reversal", "method": {"name": "r²SCAN+U (U = 2.5 eV on Fe), by the Berry phase along a path from a relaxed non-polar structure, at 0 K", "program": "The DFT code, with our own scripts for that structure, the path, the branch and the barrier", "known_error": "In our tests on 22 ferroelectric phases, the polarisation at 0 K was typically 28% from the one measured at finite temperature and usually too high, by half or more in all five with barriers under 5 meV per atom. At worst it was 6.6 times the measured one in SrBi₂Ta₂O₉ and 3.5 times in Sn₂P₂S₆, or 1.9 and 2.3 times other published values, which we took up only after seeing those misses. No measurement tests the barrier or the field."}, "notes": ["The polarisation is the change from the reference, a non-polar structure halfway to the reversed crystal, on the one branch that the Berry phase follows over 10 points of a path from there to the crystal, which are interpolated and not relaxed. It is the charge that this route carries, and one that moves other atoms, or turns whole molecules, can give another size or the opposite sign.", "The reference was relaxed with its symmetry held, and is given with its own axes, origin and order of sites.", "The shifts of the crystal's sites run from the reference to the crystal, and are measured from the mean of the O atoms.", "The ideal field comes from the path's steepest slope of the energy against the polarisation, with the whole crystal turning over at once. Real crystals switch at far lower fields, by moving the walls between domains, if they don't break down first.", "Of six far references that were found, DFT was given only the two that a learned potential, PET-OMat, chose after relaxing each itself. No value here is the potential's.", "Where a cation has a lone pair, as Pb, Bi and Sn can, r²SCAN can greatly overstate the polar distortion, as it did in PbTiO₃ and Sn₂P₂S₆.", "The values leave out spin–orbit coupling.", "The remaining notes are on the crystal's structure and ground state.", "In our tests on oxides, the gap in r²SCAN with a U missed measured ones by 0.5 eV on average, and was about as often too wide as too narrow.", "r²SCAN+U can choose the wrong magnetic order, or give one to a crystal that really has none."], "caution": "Some of these results are doubtful; see the notes after them.", "structure": {"cell": {"a": 5.162, "c": 13.922}, "sites": [["Mg", "3a", 0, 0, 0], ["Fe", "3a", 0, 0, 0.2113], ["Fe", "3a", 0, 0, 0.7095], ["Sn", "3a", 0, 0, 0.5016], ["O", "9b", 0.034, 0.3579, 0.7722], ["O", "9b", 0.0405, 0.6811, 0.2716]], "relaxed_in": "r²SCAN+U (U = 2.5 eV on Fe)", "starting_structure": "a calculated one from the Alexandria database"}, "values": {"spontaneous_polarisation_μC_per_cm2": 98.9, "switching_barrier_upper_bound_meV_per_atom": 177, "polar_well_depth_upper_bound_meV_per_atom": 53.0, "ideal_switching_field_upper_bound_MV_per_cm": 98.9, "its_components_along_the_axes_μC_per_cm2": {"c": -98.9}, "quanta_between_branches_μC_per_cm2": {"c": 208}, "shifts_along_the_polarisation_Å": {"Mg": 0.3, "Fe1": 1.54, "Fe2": 0.17, "Sn": 0.28, "O1": -0.13, "O2": 0.13}, "reference_band_gap_eV": 2.76, "reference_energy_above_the_crystal_meV_per_atom": 53.0, "reference_structure": {"space_group": "R-3", "cell": {"a": 5.177, "c": 14.578}, "sites": [["Mg", "3a", 0, 0, 0], ["Fe", "6c", 0, 0, 0.3004], ["Sn", "3b", 0, 0, 0.5], ["O", "18f", 0.0053, 0.3055, 0.5925]]}}, "ground_state": {"method": "r²SCAN+U", "program": "dft", "energy_above_hull_meV_per_atom": 36, "magnetic_order": "ferrimagnetic"}, "notes_on_the_results": {"notes": ["The path has a hump, 45% of the way from the crystal to the reference. It may be far smaller or absent on a better path, and another route could be easier. Without the hump, the barrier would be the reference's own height.", "The path has a gap at every point that was calculated.", "Another reference, in space group R32, lies 188 meV per atom above the crystal. Its unrelaxed path's barrier is 188 meV per atom. By that route the polarisation would be 109 μC/cm² along +c, since other atoms end in other places, and so more or less charge is carried across the crystal.", "The search went on to far references, which take a large shear, or a shift of over 1.2 Å for some atom or 0.56 Å as a root mean square. Their paths' values are printed only for comparison, since a real crystal may well not switch by so long a route.", "A far one, in space group C2/m, lies 436 meV per atom above the crystal. Its unrelaxed path's barrier is 543 meV per atom, and it carries 5.2 μC/cm².", "A far one, in space group C2/m, lies 436 meV per atom above the crystal. Its unrelaxed path's barrier is 591 meV per atom, and it carries 5.2 μC/cm².", "The remaining notes are on the crystal's structure and ground state.", "Its opposed Fe moments are equal, as in an antiferromagnet, and it counts as ferrimagnetic only because no symmetry relates their sites."]}, "run_times": {"this_property": ["r²SCAN+U relaxation, 6 runs (10 atoms, spin-polarised): from 10 s (100 k-points, 6 steps) to 23 s (100 k-points, 11 steps) on 16 vCPUs (AMD EPYC), summing to 98 s.", "r²SCAN+U single point, 2 runs (10 atoms, 7×7×7 k-mesh, spin-polarised): 34 to 35 s each on 4 vCPUs (AMD EPYC).", "r²SCAN+U single point, 2 runs (10 atoms, 320 k-points, spin-polarised): 10 to 12 s each on 16 vCPUs (AMD EPYC).", "r²SCAN+U single point with band energies, 8 runs (10 atoms, spin-polarised): from 11 s (7×7×7 k-mesh, bands at 17 k-points) to 17 s (7×7×7 k-mesh, bands at 91 k-points) on 16 vCPUs (AMD EPYC), summing to 1.8 min.", "r²SCAN+U single point with band energies, 2 runs (10 atoms, 7×7×7 k-mesh, spin-polarised): 25 s (bands at 7 k-points) and 26 s (bands at 10 k-points) on 4 vCPUs (AMD EPYC).", "r²SCAN+U single point with Berry-phase polarisation, 19 runs (10 atoms, spin-polarised): from 32 s (5×5×5 k-mesh) to 90 s (7×7×7 k-mesh) on 4 vCPUs (AMD EPYC), summing to 17 min.", "r²SCAN+U single point with Berry-phase polarisation, 18 runs (10 atoms, 7×7×7 k-mesh, spin-polarised): 36 to 93 s each on 16 vCPUs, summing to 22 min.", "The learned potential PET-OMat, screening of polarisation-switching paths (10 atoms, 6 paths): 27 s on 4 vCPUs (AMD EPYC).", "Together these used 8.1 vCPU-hours."]}}